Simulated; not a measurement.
{"material": "Ce(111) on LiYF₄(112) (scheelite structure)", "family": "metal films on oxides and halides", "design": {"metal": "Ce(111)", "substrate": "LiYF4(112)"}, "interface": "Ce(111) on LiYF₄(112) (scheelite structure)", "metal_structure": "fcc", "model": "A clean film on a clean face, at 0 K. It is strained to a common cell with at least six of its atoms to a layer, and never to a smaller one or a multiple of that, even where the two lattices match, so it usually meets the face at many different sites. The work of adhesion is the work to part them, or twice the metal's surface energy if that is less. The contact angle follows from it by the Young–Dupré equation.", "method": "r²SCAN+rVV10 with PAW at 450 eV, in the DFT code. The learned potential PET-MAD searched for the face's reconstruction and the film's placing, and DFT relaxed the lowest that it found, with the ceramic's lower half held and the film's outer layers rigid. There is no dipole correction. Each material's crystal and surface energy, and an insulator's band edges, were calculated once beforehand, and aren't among this design's timed runs.", "check_against_measurements": {"summary": "The work of adhesion was compared with published wetting, mostly read at second hand (Harding 1970, Ogino 1973, Li 1992, Gladkikh 2015, and others). Nearly all is of liquid drops, whose works were divided by 0.78, the median ratio of the liquids' measured tensions to the calculated surface energies. On 46 pairs, changes were 0.73 J/m² off, against 0.84 for predicting none, but changes of substrate alone were no better than predicting none, and Fe, Co and Ni on silica came out about 1 J/m² too low. So the least change is supported only for a change of metal. A single contact angle, fitted to all pairs, does better, at 0.60. Pairs that reacted in the laboratory were left out, though some are allowed here, such as Ti on MgO. The angle was not scored, and the height and the barrier are unchecked. Three pairs that were found later, on Y₂O₃ and BaTiO₃, were missed by 0.4 to 0.6 J/m², and leave those figures nearly as they are. Only 16 of the listed crystals were compared, so the rest are unchecked, as are films of Sb, Bi and compounds.", "properties": {"work of adhesion": {"bar": "missed, with an error in a change of 0.73 J/m² where at most 0.45 was allowed, and 73% of signs right where 80% were needed", "least_change_taken_as_resolved": "0.8 J/m²"}}, "failed": {"a work of adhesion's change between two substrates": "an error in a change of 0.68 J/m², against a bar of 0.45 and 0.60 for predicting no change"}}, "work_of_adhesion_J_per_m2": 0.73, "work_to_part_J_per_m2": 0.73, "work_to_part_before_sides_relax_J_per_m2": 1.05, "work_to_part_by_PET_MAD_J_per_m2": 0.99, "given_back_as_sides_relax_J_per_m2": {"film": 0.15, "ceramic": 0.18}, "contact_angle_degrees": 119, "metal_surface_energy_J_per_m2": 1.44, "ceramic_surface_energy_mean_of_both_faces_J_per_m2": 0.75, "first_layer_above_highest_ceramic_atom_angstrom": 2.03, "first_layer_to_nearest_ceramic_atom": {"Ce–F": {"least_angstrom": 2.42, "mean_angstrom": 2.69, "film_atoms": 10, "film_atoms_near_the_least": 7, "near_means_within_angstrom": 0.35}, "Ce–Li": {"least_angstrom": 3.47, "mean_angstrom": 3.99, "film_atoms": 10, "film_atoms_near_the_least": 5, "near_means_within_angstrom": 0.35}, "Ce–Y": {"least_angstrom": 3.58, "mean_angstrom": 3.82, "film_atoms": 10, "film_atoms_near_the_least": 8, "near_means_within_angstrom": 0.35}}, "in_the_top_angstrom_of_a_cell_of_the_bare_face": "4 F", "area_angstrom2": 93.8, "film_principal_strains": [0.0694, -0.0508], "angle_as_laid_between_film_shortest_in_plane_bond_and_face_shortest_repeat_degrees": 0.0, "k_mesh": [4, 2, 1], "electron_barrier_with_HSE06_edges_eV": 2.63, "ceramic_HSE06_gap_on_its_mesh_eV": 10.41, "barrier_range_over_the_middle_atoms_eV": 0.5, "barrier_definition": "The bulk's HSE06 conduction edge, lined up on the electrostatic potential at the slab's middle atoms, less the slab's r²SCAN+rVV10 Fermi level. The range is the span of those atoms' line-ups. That span is between single sites of a thin, relaxed slab, and isn't the mean's error. In 173 test designs the innermost atoms alone moved the mean by at most about 0.25 eV.", "bulk_HSE06_and_r2SCAN_edges_seconds_on_16_CPUs": 134, "crystals": ["LiYF₄ is indexed in I41/a, with a = 5.135 Å, c = 10.692 Å, as DFT relaxed it. It started from the Crystallography Open Database's entry 2001129, which PET-MAD relaxed first."], "structure_relaxed_by_PET_MAD": {"cell_angstrom": [[0.0, 6.462, 0.0], [-14.523, 0.0, 0.0], [0.0, 0.0, 29.448]], "elements": ["F", "F", "F", "F", "F", "F", "F", "F", "Li", "Li", "Li", "Li", "Y", "Y", "Y", "Y", "F", "F", "F", "F", "F", "F", "F", "F", "F", "F", "F", "F", "F", "F", "F", "F", "Li", "Li", "Li", "Li", "Y", "Y", "Y", "Y", "F", "F", "F", "F", "F", "F", "F", "F", "F", "F", "F", "F", "F", "F", "F", "F", "Li", "Li", "Li", "Li", "Y", "Y", "Y", "Y", "F", "F", "F", "F", "F", "F", "F", "F", "Ce", "Ce", "Ce", "Ce", "Ce", "Ce", "Ce", "Ce", "Ce", "Ce", "Ce", "Ce", "Ce", "Ce", "Ce", "Ce", "Ce", "Ce", "Ce", "Ce", "Ce", "Ce", "Ce", "Ce", "Ce", "Ce", "Ce", "Ce", "Ce", "Ce", "Ce", "Ce", "Ce", "Ce", "Ce", "Ce", "Ce", "Ce", "Ce", "Ce"], "positions_angstrom": [[-1.198, 0.809, 5.5], [-8.459, 0.809, 5.5], [-5.635, 1.029, 5.938], [-12.896, 1.029, 5.938], [-3.721, 5.167, 5.834], [-10.982, 5.167, 5.834], [-7.106, 4.51, 6.214], [-14.367, 4.51, 6.214], [-5.363, 5.692, 6.499], [-12.624, 5.692, 6.499], [-3.734, 2.269, 6.659], [-10.995, 2.269, 6.659], [-1.832, 5.529, 6.69], [-9.093, 5.529, 6.69], [-14.495, 2.245, 6.705], [-7.234, 2.245, 6.705], [-2.033, 3.228, 6.669], [-9.295, 3.228, 6.669], [-5.236, 2.961, 7.533], [-12.498, 2.961, 7.533], [-3.098, 0.779, 7.56], [-10.359, 0.779, 7.56], [-0.351, 0.409, 7.892], [-7.612, 0.409, 7.892], [-5.026, 5.452, 8.483], [-12.287, 5.452, 8.483], [-2.23, 5.169, 8.842], [-9.491, 5.169, 8.842], [-0.229, 3.07, 8.804], [-7.491, 3.07, 8.804], [-3.422, 2.619, 9.544], [-10.683, 2.619, 9.544], [-1.815, 3.574, 9.684], [-9.077, 3.574, 9.684], [0.0, 0.343, 9.683], [-7.261, 0.343, 9.683], [-5.446, 3.574, 9.684], [-12.707, 3.574, 9.684], [-3.631, 0.343, 9.683], [-10.892, 0.343, 9.683], [-5.678, 1.293, 10.055], [-12.928, 1.315, 9.89], [-1.599, 0.745, 10.655], [-8.858, 0.782, 10.622], [-6.797, 5.223, 10.635], [-14.081, 5.205, 10.582], [-4.015, 4.915, 10.848], [-11.325, 4.946, 10.906], [-1.34, 3.386, 11.565], [-8.692, 3.42, 11.582], [-5.919, 3.142, 11.901], [-13.106, 3.187, 11.929], [-3.828, 0.942, 11.908], [-11.161, 1.038, 11.877], [-7.129, 0.586, 12.792], [-14.242, 0.605, 12.754], [-5.599, 1.351, 12.098], [-12.653, 1.624, 12.755], [-3.637, 4.746, 12.62], [-10.992, 4.61, 12.67], [-1.849, 1.54, 12.783], [-9.185, 1.535, 12.732], [-14.473, 4.796, 12.707], [-7.26, 4.765, 12.793], [-1.995, 5.682, 13.058], [-9.398, 5.675, 12.98], [-5.195, 5.308, 13.42], [-12.532, 5.063, 13.776], [-3.329, 3.086, 13.368], [-10.519, 3.071, 13.631], [-0.59, 3.053, 14.048], [-7.78, 2.903, 13.979], [-13.219, 10.158, 16.033], [-13.106, 6.707, 15.87], [-16.52, 5.672, 15.793], [-16.15, 8.258, 16.366], [-19.461, 5.678, 15.89], [-22.097, 4.124, 16.356], [-18.655, 9.031, 15.606], [-22.021, 7.331, 15.838], [-9.759, 5.744, 15.658], [-10.729, 8.733, 15.996], [-11.105, 10.948, 18.67], [-11.206, 7.595, 18.442], [-14.115, 5.683, 18.298], [-13.801, 8.959, 18.426], [-17.1, 7.097, 18.715], [-19.756, 4.988, 18.472], [-16.946, 10.356, 18.702], [-19.739, 8.619, 18.017], [-22.629, 6.404, 18.845], [-22.949, 9.508, 18.736], [-9.384, 4.508, 21.28], [-9.384, 7.739, 21.28], [-12.288, 5.8, 21.28], [-12.288, 9.031, 21.28], [-15.193, 7.092, 21.28], [-18.097, 5.154, 21.28], [-15.193, 10.324, 21.28], [-18.097, 8.385, 21.28], [-21.002, 6.446, 21.28], [-21.002, 9.677, 21.28], [-13.256, 10.539, 23.948], [-13.256, 7.308, 23.948], [-16.161, 5.369, 23.948], [-16.161, 8.6, 23.948], [-19.065, 6.662, 23.948], [-21.97, 4.723, 23.948], [-19.065, 9.893, 23.948], [-21.97, 7.954, 23.948], [-10.352, 6.015, 23.948], [-10.352, 9.246, 23.948]]}, "structure_relaxed_by_DFT": {"cell_angstrom": [[0.0, 6.462, 0.0], [-14.523, 0.0, 0.0], [0.0, 0.0, 29.448]], "elements": ["F", "F", "F", "F", "F", "F", "F", "F", "Li", "Li", "Li", "Li", "Y", "Y", "Y", "Y", "F", "F", "F", "F", "F", "F", "F", "F", "F", "F", "F", "F", "F", "F", "F", "F", "Li", "Li", "Li", "Li", "Y", "Y", "Y", "Y", "F", "F", "F", "F", "F", "F", "F", "F", "F", "F", "F", "F", "F", "F", "F", "F", "Li", "Li", "Li", "Li", "Y", "Y", "Y", "Y", "F", "F", "F", "F", "F", "F", "F", "F", "Ce", "Ce", "Ce", "Ce", "Ce", "Ce", "Ce", "Ce", "Ce", "Ce", "Ce", "Ce", "Ce", "Ce", "Ce", "Ce", "Ce", "Ce", "Ce", "Ce", "Ce", "Ce", "Ce", "Ce", "Ce", "Ce", "Ce", "Ce", "Ce", "Ce", "Ce", "Ce", "Ce", "Ce", "Ce", "Ce", "Ce", "Ce", "Ce", "Ce"], "positions_angstrom": [[-1.198, 0.809, 5.5], [-8.459, 0.809, 5.5], [-5.635, 1.029, 5.938], [-12.896, 1.029, 5.938], [-3.721, 5.167, 5.834], [-10.982, 5.167, 5.834], [-7.106, 4.51, 6.214], [-14.367, 4.51, 6.214], [-5.363, 5.692, 6.499], [-12.624, 5.692, 6.499], [-3.734, 2.269, 6.659], [-10.995, 2.269, 6.659], [-1.832, 5.529, 6.69], [-9.093, 5.529, 6.69], [-14.495, 2.245, 6.705], [-7.234, 2.245, 6.705], [-2.033, 3.228, 6.669], [-9.295, 3.228, 6.669], [-5.236, 2.961, 7.533], [-12.498, 2.961, 7.533], [-3.098, 0.779, 7.56], [-10.359, 0.779, 7.56], [-0.351, 0.409, 7.892], [-7.612, 0.409, 7.892], [-5.026, 5.452, 8.483], [-12.287, 5.452, 8.483], [-2.23, 5.169, 8.842], [-9.491, 5.169, 8.842], [-0.229, 3.07, 8.804], [-7.491, 3.07, 8.804], [-3.422, 2.619, 9.544], [-10.683, 2.619, 9.544], [-1.815, 3.574, 9.684], [-9.077, 3.574, 9.684], [0.0, 0.343, 9.683], [-7.261, 0.343, 9.683], [-5.446, 3.574, 9.684], [-12.707, 3.574, 9.684], [-3.631, 0.343, 9.683], [-10.892, 0.343, 9.683], [-5.663, 1.313, 9.847], [-12.918, 1.308, 9.803], [-1.612, 0.74, 10.588], [-8.881, 0.771, 10.57], [-6.798, 5.214, 10.553], [-14.101, 5.18, 10.519], [-4.0, 4.917, 10.825], [-11.329, 4.949, 10.89], [-1.412, 3.385, 11.53], [-8.667, 3.444, 11.533], [-5.874, 3.16, 11.86], [-13.175, 3.128, 11.832], [-3.85, 0.988, 11.837], [-11.15, 1.066, 11.838], [-7.108, 0.637, 12.644], [-14.294, 0.574, 12.571], [-5.45, 1.492, 12.59], [-12.714, 1.564, 12.669], [-3.614, 4.716, 12.609], [-10.934, 4.673, 12.694], [-1.879, 1.512, 12.752], [-9.159, 1.572, 12.72], [-14.521, 4.774, 12.679], [-7.203, 4.818, 12.741], [-2.022, 5.672, 13.038], [-9.344, 5.707, 13.007], [-5.139, 5.413, 13.363], [-12.551, 4.978, 13.641], [-3.36, 3.069, 13.415], [-10.444, 3.136, 13.626], [-0.544, 2.956, 13.945], [-7.705, 2.952, 13.9], [-13.119, 10.481, 15.97], [-13.113, 6.905, 16.05], [-16.342, 5.696, 15.993], [-15.907, 8.504, 16.253], [-19.401, 5.861, 15.834], [-22.069, 4.108, 16.305], [-18.615, 9.279, 15.713], [-21.772, 7.61, 15.87], [-9.816, 5.804, 15.779], [-10.577, 8.886, 16.01], [-10.874, 11.375, 18.426], [-11.142, 7.971, 18.477], [-13.932, 6.09, 18.555], [-13.774, 9.432, 18.394], [-16.867, 7.407, 18.585], [-19.756, 5.42, 18.491], [-16.81, 10.691, 18.47], [-19.597, 8.883, 18.188], [-22.511, 6.876, 18.368], [-22.756, 9.928, 18.773], [-9.507, 4.836, 21.07], [-9.507, 8.067, 21.07], [-12.412, 6.128, 21.07], [-12.412, 9.359, 21.07], [-15.316, 7.42, 21.07], [-18.221, 5.482, 21.07], [-15.316, 10.652, 21.07], [-18.221, 8.713, 21.07], [-21.125, 6.774, 21.07], [-21.125, 10.005, 21.07], [-13.38, 10.867, 23.738], [-13.38, 7.636, 23.738], [-16.284, 5.697, 23.738], [-16.284, 8.928, 23.738], [-19.189, 6.99, 23.738], [-22.093, 5.051, 23.738], [-19.189, 10.221, 23.738], [-22.093, 8.282, 23.738], [-10.475, 6.343, 23.738], [-10.475, 9.575, 23.738]]}, "run_times": ["search of a film's placings with PET-MAD (112 atoms): 162 s on 16 vCPUs (AMD EPYC).", "r²SCAN+rVV10 relaxation of a slab, 10 runs (40 to 112 atoms): 2,288 to 5,730 s each on 16 vCPUs (AMD EPYC, Intel Xeon).", "r²SCAN+rVV10 relaxation of a slab, 2 runs (72 atoms): 48 to 177 s each on 16 vCPUs (AMD EPYC, Intel Xeon).", "r²SCAN+rVV10 levels of a slab (112 atoms): 718 s on 16 vCPUs (AMD EPYC)."]}